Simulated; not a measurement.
{"material": "amorphous In₅₀Hf₂₄Zn₁₄Sn₁₂ oxide", "nominal_atomic_percent": {"Hf": 9.2, "In": 19.16, "O": 61.69, "Sn": 4.6, "Zn": 5.36}, "how_its_cells_were_made": "The learned potential PET-MAD-S 1.6 cooled 6 melts of about 100 atoms (starting temperature 3700 to 4500 K) at 82 to 290 K/ps, with its pressure corrected to DFT's, to 45% of their starting temperature, and then to 300 K in a few ps. VASP, in r²SCAN+rVV10 without spin, then relaxed each glass's atoms and volume at 0 K. Springs kept the hot anions from pairing. So fast a quench leaves more disorder than a real glass has, and the composition may really crystallise or unmix.", "cell": "Number 3 of 6. One cell's values scatter about the glass's.", "atoms_in_the_cell": {"Hf": 9, "In": 20, "O": 63, "Sn": 5, "Zn": 5}, "structure": {"method": "A learned potential's quench, last relaxed in r²SCAN+rVV10 by our DFT code.", "cubic_cell_side_angstrom": 10.938, "positions_angstrom": {"Hf": [[7.82, 1.28, 2.08], [9.03, 9.18, 0.55], [4.57, 6.68, 7.7], [8.11, 3.59, 10.59], [1.48, 7.21, 7.59], [9.26, 2.59, 7.78], [0.32, 6.82, 1.65], [5.15, 3.59, 0.69], [6.06, 8.92, 1.6]], "In": [[9.05, 0.03, 4.92], [7.76, 9.12, 7.51], [0.86, 10.82, 2.61], [10.26, 8.04, 4.83], [7.84, 6.32, 3.36], [10.87, 10.32, 7.76], [1.61, 9.37, 10.49], [6.08, 0.72, 6.46], [2.05, 3.45, 1.28], [10.3, 3.31, 2.88], [7.39, 0.51, 9.78], [7.48, 6.09, 6.69], [5.54, 9.01, 4.77], [1.75, 3.93, 8.68], [5.0, 3.42, 8.23], [1.91, 2.18, 5.65], [10.47, 4.76, 5.72], [4.31, 1.11, 3.64], [4.06, 0.62, 0.24], [3.56, 6.6, 10.59]], "O": [[0.84, 0.22, 9.52], [6.27, 10.51, 8.19], [8.48, 1.77, 5.95], [0.56, 3.31, 4.57], [1.33, 8.43, 5.92], [1.78, 7.44, 0.32], [3.36, 10.42, 9.51], [5.84, 4.38, 2.41], [0.6, 1.86, 1.68], [9.33, 0.68, 8.14], [6.36, 4.73, 10.58], [6.31, 7.74, 3.27], [2.21, 0.62, 4.07], [3.06, 7.8, 8.64], [7.19, 10.15, 5.51], [8.79, 3.16, 1.46], [4.43, 10.86, 5.53], [3.53, 8.6, 4.35], [4.39, 8.01, 1.02], [8.76, 5.32, 9.88], [3.83, 2.16, 1.73], [2.57, 10.4, 1.28], [1.61, 2.67, 10.32], [10.56, 9.93, 4.02], [5.13, 10.31, 2.83], [6.35, 5.06, 4.92], [5.87, 7.84, 6.6], [8.47, 9.58, 9.63], [5.81, 10.38, 10.92], [8.16, 7.25, 8.33], [1.45, 7.99, 2.89], [10.51, 6.42, 7.09], [8.82, 4.42, 3.99], [3.51, 4.78, 0.68], [4.56, 2.35, 9.96], [3.0, 2.57, 7.52], [9.37, 1.38, 3.32], [0.22, 3.29, 7.27], [5.93, 5.22, 7.72], [9.03, 0.73, 0.28], [8.44, 7.09, 5.2], [9.55, 9.43, 6.44], [10.91, 9.83, 0.95], [8.54, 4.24, 6.63], [0.95, 5.81, 9.12], [5.93, 2.72, 6.43], [0.42, 6.22, 4.51], [10.08, 7.42, 0.03], [2.97, 6.3, 6.37], [3.72, 2.94, 4.55], [6.6, 1.9, 3.71], [1.55, 0.32, 6.77], [7.44, 7.81, 0.65], [7.45, 2.51, 8.92], [9.92, 2.97, 9.72], [0.37, 8.51, 8.76], [0.52, 4.82, 1.76], [6.67, 2.11, 0.6], [5.39, 7.42, 9.45], [7.82, 10.16, 1.96], [3.26, 5.75, 3.43], [3.61, 5.08, 8.82], [9.55, 7.37, 2.63]], "Sn": [[10.85, 1.51, 10.71], [4.66, 4.56, 3.95], [2.27, 7.04, 4.54], [10.0, 6.65, 9.12], [7.42, 3.27, 5.05]], "Zn": [[2.5, 10.08, 5.43], [2.57, 0.87, 8.42], [5.0, 9.34, 9.37], [7.07, 6.58, 10.09], [3.19, 8.8, 2.31]]}}, "density": {"method": "The volume that VASP's r²SCAN+rVV10 gave after the learned potential's quench.", "known_error": "It was 4% from the measured density (root mean square) in 45 oxide glasses and dense films.", "g_per_cm3": 7.4}, "thermal_conductivity": {"method": "Calculated by the harmonic theory of Allen and Feldman, in r²SCAN+rVV10 without spin, by our plane-wave PAW DFT code. That relaxed the cell's atoms again at its volume, to 0.003 eV/Å, and found its force constants by perturbation theory, at 500 eV and Γ. They were interpolated to 4×4×4 wavevectors, with the long-ranged forces of the Born charges. A mode's diffusivity sums its couplings to the others by the heat flux, and we gave that sum's delta function a Gaussian's standard deviation of 0.98 meV, which is four spacings of the lower half of the modes. The modes have Bose–Einstein statistics, and the structure is frozen at every temperature. Anharmonicity, the long free paths of sound waves, any electrons' heat and a film's interfaces are left out.", "known_error": "It usually reads low, and it failed its check on films. For about 55 bulk oxide glasses at room temperature, it gave a median 0.8 of the measured value, and 0.65 to 1.1 for eight in ten. About a quarter of those were measured as diffusivities, which we multiplied by our own heat capacities. For 19 oxide and nitride films the median was 0.8 too, but that range was 0.5 to 1.6, and it predicted the changes between one laboratory's films no better than assuming none. In–Zn and In–Ga–Zn oxides read 0.45 to 0.75, and no oxide of Hf or Zr could be checked. Other temperatures are nearly unchecked, and the cold values can be much lower still, as Si₃N₄'s was at 100 K.", "cautions": ["Some of these results are doubtful; see the notes after them."], "at_300_k_w_per_m_k": 0.84, "along_x_y_and_z_at_300_k_w_per_m_k": [0.821, 0.849, 0.849], "by_temperature_w_per_m_k": {"100 K": 0.474, "150 K": 0.62, "200 K": 0.722, "250 K": 0.792, "300 K": 0.84, "400 K": 0.898, "500 K": 0.93, "600 K": 0.948}, "notes_on_the_results": {"cautions": ["In this cell, some interpolated modes away from Γ are imaginary, and are left out."]}}, "dielectric_response": {"method": "Perturbation theory in r²SCAN+rVV10 by our DFT code, on a shifted 2×2×2 mesh, with the ions' part from the harmonic modes at Γ. One soft mode can dominate that part in a cell.", "known_error": "These weren't themselves checked against measurements. In 356 oxide cells both constants were a median 2% above those of a method in VASP, whose static constant erred by about 25% against measured oxides. That one was 1.6 to 1.8 times too high for five of nine films with much La or Zr, and only 0.4 to 0.6 of the four highest measured constants, those of Nb₂O₅, SrTa₂O₆, LaLuO₃ and a bismuth borate.", "electronic_dielectric_constant": 4.37, "static_dielectric_constant": 22.0, "mean_born_charges_e": {"Hf": 4.83, "In": 3.37, "O": -2.26, "Sn": 4.02, "Zn": 2.24}}, "notes_on_the_results": {"remarks": ["2 of the 6 melts showed Bragg peaks at first, and ended amorphous only when cooled again, faster."]}, "run_times": ["r²SCAN+rVV10 relaxation, perturbation theory with a field and Allen–Feldman sums in our DFT code (102 atoms): 760 s on 16 vCPUs (AMD EPYC)."]}